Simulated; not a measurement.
{"formula": "EuMg2As2", "space_group": "P-3m1", "property": "relaxed structure and formation energy", "method": {"name": "r²SCAN", "program": "dft", "known_error": "On compounds other than oxides and halides in our tests, it missed measured formation enthalpies by 0.06 eV per atom and volumes by 1.6% on average. Its competing phases and elements may have used any of our builds. Put on one zero, their energies agreed within 0.13 meV per atom in nine of ten, but about one magnetic run in fifty ended in another state."}, "notes": ["A learned potential took the relaxation's first steps, and DFT finished it. No distortion of lower symmetry was looked for, except any that an order of spins or orbitals brings, so the crystal may be unstable against one.", "The hull is built from a list of measured and predicted phases of these elements, in the same method. Most of those were relaxed by a learned potential and then loosely by DFT, which in a few left the potential's cell as it was.", "Our list of phases has no other structure of this formula, so none was compared.", "The relaxed crystal is itself among the listed phases, one from the Materials Project.", "r²SCAN can make the volume of a compound of divalent Eu 5% too small.", "r²SCAN can choose the wrong magnetic order in a metal."], "caution": "Some of these results are doubtful; see the notes after them.", "structure": {"cell": {"a": 4.388, "c": 7.263}, "sites": [["Eu", "1a", 0, 0, 0], ["Mg", "2d", "1/3", "2/3", 0.3688], ["As", "2d", "1/3", "2/3", 0.7431]], "relaxed_in": "r²SCAN", "before_relaxation": {"source": "a calculated one from the Materials Project", "space_group": "P-3m1", "cell": {"a": 4.391, "c": 7.275}, "sites": [["Eu", "1a", 0, 0, 0], ["Mg", "2d", "1/3", "2/3", 0.3679], ["As", "2d", "1/3", "2/3", 0.7429]]}}, "values": {"formation_energy_eV_per_atom": -1.151, "energy_above_hull_meV_per_atom": 0, "cohesive_energy_eV_per_atom": 3.42, "band_gap_eV": 0.0, "states_at_fermi_level_per_eV_per_atom": 0.09, "unenhanced_sommerfeld_coefficient_mJ_per_K2_per_mol_of_atoms": 0.21, "density_g_per_cm3": 4.8, "volume_Å3_per_atom": 24.22, "magnetic_order": "ferromagnetic", "kind_of_order_is_decided_in_this_method": false, "net_moment_μB_per_formula_unit": 7.0, "dimensions_of_bonding": 3, "is_polar": false, "nearest_neighbours_Å": {"Mg–As": 2.66, "Eu–As": 3.15}, "neighbours": {"Eu": "6 As at 3.15 Å and 6 Mg at 3.69 Å [EuAs₆ octahedron]", "Mg": "4 As (3 at 2.66 and 1 at 2.72 Å), 3 Mg at 3.17 Å and 3 Eu at 3.69 Å [MgAs₄ tetrahedron]", "As": "4 Mg (3 at 2.66 and 1 at 2.72 Å) and 3 Eu at 3.15 Å"}, "lowest_mixture_of_other_formulas": [{"formula": "Eu2Mg2As3", "space_group": "C2/m", "share_of_atoms": 0.7, "formation_energy_eV_per_atom": -1.174, "structure_is_by_analogy": true}, {"formula": "Mg3As2", "space_group": "Ia-3", "share_of_atoms": 0.25, "formation_energy_eV_per_atom": -0.794, "structure_is_from": "the Materials Project"}, {"formula": "Mg", "share_of_atoms": 0.05}], "energy_above_that_mixture_meV_per_atom": -131}, "notes_on_the_results": {"notes": ["The states at the Fermi level are averaged over about 0.1 eV. Its bands overlap so little that this average may be what gives it most of them, so they and the Sommerfeld coefficient are only rough.", "Through its 6 As, Eu shares edges with 6 Eu and 6 Mg, and corners with 12 Mg. Through its 4 As, Mg shares edges with 3 Eu and 3 Mg, and corners with 6 Eu and 6 Mg (Mg–As–Mg 111°).", "The formation energy is relative to distorted bcc Eu (antiferromagnetic in r²SCAN), hcp Mg and black As (not its usual form).", "The magnetic order is undecided, since the lowest states are too close to rank with confidence.", "It has no gap, as the valence and conduction bands overlap, by at least 0.05 eV. r²SCAN puts europium's filled 4f states too high, which often closes a gap, and then makes its magnetic order unreliable. In that functional the crystal's electrons nearly fill whole bands, so the real one may well be a semiconductor."]}, "run_times": {"relaxation_and_ground_state": ["r²SCAN single point, 7 runs (spin-polarised): from 8 s (5 atoms, 100 k-points) to 25 s (5 atoms, 968 k-points) on 4 vCPUs (Intel Xeon), summing to 2.0 min.", "r²SCAN single point, 4 runs (spin-polarised): from 8 s (10 atoms, 160 k-points, light settings) to 33 s (20 atoms, 128 k-points, light settings) on 16 vCPUs (Intel Xeon), summing to 65 s.", "r²SCAN relaxation (5 atoms, 375 k-points, spin-polarised, 4 steps): 7 s on 16 vCPUs (Intel Xeon).", "r²SCAN single point with band energies, 2 runs (5 atoms, 968 k-points, spin-polarised): 12 s (bands at 237 k-points) and 16 s (bands at 738 k-points) on 16 vCPUs (Intel Xeon).", "r²SCAN single point with band energies, 4 runs (5 atoms, 968 k-points, spin-polarised): from 25 s (bands at 1 k-point) to 66 s (bands at 15 k-points) on 4 vCPUs (Intel Xeon), summing to 2.5 min.", "Together these used 45 vCPU-minutes."]}}